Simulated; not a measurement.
{"formula": "RbLiCoCl4", "space_group": "P2_1/m", "property": "Bader charges", "method": {"name": "r²SCAN+U+rVV10 (U = 2.3 eV on Co), with Bader's analysis of the density", "program": "our DFT code", "known_error": "In our tests on over 100 crystals, our DFT code's and VASP's mean charges of an element differed by 0.01 e in the median, and by about 0.3 e at most, in perchlorates, where our DFT code's match a calculation with all the electrons."}, "notes": ["A Bader charge is not an oxidation state: in a salt it's usually smaller, and in an alloy it also counts how the atoms share the space.", "Our own script averages the atoms' charges, and gives any maximum of the density on a bond between two like atoms of a non-metal or metalloid to those atoms.", "The remaining notes are on the crystal's structure and ground state.", "In our tests on five chlorides and bromides, the gap in r²SCAN with a U was up to 1.5 eV too narrow.", "r²SCAN+U+rVV10 can choose the wrong magnetic order, or give one to a crystal that really has none."], "values": {"mean_charges_e": {"Rb": 0.88, "Li": 0.91, "Co": 1.21, "Cl": -0.75}, "mean_basin_volumes_Å3": {"Rb": 28.0, "Li": 3.8, "Co": 12.6, "Cl": 32.2}}, "structure": {"cell": {"a": 5.954, "b": 6.89, "c": 8.697, "beta": 103.62}, "sites": [["Rb", "2e", 0.2771, 0.25, 0.4147], ["Li", "2e", 0.6367, 0.25, 0.0069], ["Co", "2e", 0.1373, 0.25, 0.8101], ["Cl", "2e", 0.0374, 0.25, 0.0439], ["Cl", "2e", 0.8399, 0.25, 0.5948], ["Cl", "4f", 0.3945, 0.0056, 0.7961]], "relaxed_in": "r²SCAN+U+rVV10 (U = 2.3 eV on Co)", "starting_structure": "a calculated one from the Alexandria database"}, "ground_state": {"method": "r²SCAN+U+rVV10", "program": "our DFT code", "energy_above_hull_meV_per_atom": 51, "magnetic_order": "antiferromagnetic"}, "run_times": {"this_property": ["Our DFT code, r²SCAN+U+rVV10 single point with Bader charges (14 atoms, 120 k-points, spin-polarised): 53 s on 16 vCPUs (Intel Xeon)."]}}